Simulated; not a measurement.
{"property": "how strain changes a hop's barrier", "host": "hcp Ru", "formula": "Ru", "defect": "Pd on a site of Ru paired with a vacancy of Ru", "symbol": "Pd_Ru–v_Ru", "method": "Plane-wave PAW DFT, in a supercell of 96 sites with 4×4×4 k-points, Methfessel–Paxton smearing of 0.2 eV and the defect's own symmetry, at 0 K and without vibrations, dispersion or spin–orbit coupling. The starts are the lowest form and the highest saddle of the lowest path for long-range travel that a search with elastic bands had found in r²SCAN, without strain and with an older build. That path keeps the vacancy within 3.8 Å of the guest. PBEsol relaxed the atoms to 0.005 eV/Å without strain, and to 0.01 at each strain of the series. The saddle, to twice those forces, came from a minimum-mode search on 2×2×2 k-points that tested its curvature and order once but not its ends, and was mostly followed by relaxations across that mode and our own Newton steps along it. r²SCAN and RPBE each moved the atoms again, without strain. Each method has its own lattice and elastic constants, and its cutoff's middle is 390 eV in PBEsol, 450 eV in r²SCAN and 390 eV in RPBE. Each relaxed cell was searched for lower electronic states of that symmetry. A strained one starts from the unstrained structure and magnetic order, so another form may come lower under strain. Dipoles come from the stress less the perfect supercell's, averaged over the defect's own symmetry.", "known_error": "This kind missed its check against measurements. The main methods missed five measured migration volumes, all small and four of them in metals, by 93% of their mean size on average, and one in its sign. PBEsol came within 15% on average of ten activation volumes of diffusion in Cu, Ag, Au and Al, but those are mostly the vacancy's formation. Five interstitials' anisotropies at rest in bcc metals came within 4% on average, though four were measured only as one range. No compound or saddle's anisotropy was checked. The k-mesh suits the barrier and the migration volume, in which its error mostly cancels, but is coarse for each state's own relaxation volume and dipole. ", "definitions": "Strain and stress are positive in tension. The conventional cell's a lies along x and its b in the plane of x and y, and tensors are listed as xx, yy, zz, yz, xz and xy. The elastic dipole is minus the formation energy's slope in the strain, with the atoms' chemical potentials fixed. The relaxation volume is that energy's slope in the pressure, where 1 Å³ is 6.24 meV/GPa. It's the crystal's change of volume at a fixed number of sites. An atom's listed neighbours are only its nearest, and may leave out bonds that are over about a tenth longer. So these volumes and the series leave out the new site that a vacancy's atom may take elsewhere, which its formation volume and enthalpy would include. The barrier is the saddle's energy over the lowest form's, which needn't lie beside it, and leaves out the defect's formation. The migration dipole is the saddle's less the mean over the lowest form's orientations, and a positive migration volume means that pressure raises the barrier. Under biaxial strain the crystal is a film on the named plane with a free face, and under uniaxial stress a bar along the named direction with free sides, both by linear elasticity. Slopes are for the printed orientation under each equivalent plane or direction. The series takes at each sign the one that lowers the energy most, as if the defect could turn, and does so for the form and the saddle separately, so it gives the easiest copy of this hop, which needn't be enough for long-range travel. The barrier's slopes hold only while a strain splits the lowest form's orientations by less than kT.", "notes": ["In this host the slopes under biaxial strain or uniaxial stress may depend on the k-mesh. In three of eight repeats on a finer k-mesh in non-cubic metals, a single defect's slope under biaxial strain or uniaxial stress moved by 12 to 17%, while its volume held.", "Another saddle on the path lay within 0.15 eV of this one, and could become the highest under strain.", "Another path's top lay within 0.15 eV of this saddle, and could come lower under strain."], "host_crystal": {"space_group": "P6_3/mmc", "a_b_c_Å": {"PBEsol": [2.691, 2.691, 4.247], "r²SCAN": [2.704, 2.704, 4.262], "RPBE": [2.734, 2.734, 4.312]}, "volume_per_atom_Å3": {"PBEsol": 13.32, "r²SCAN": 13.49, "RPBE": 13.96}, "bulk_modulus_GPa": {"PBEsol": 347, "r²SCAN": 338, "RPBE": 296}, "elastic_constants_in_PBEsol_GPa": {"C11": 630, "C12": 203, "C13": 189, "C33": 711, "C44": 209, "C66": 214}}, "lowest_form": {"structure_in_PBEsol": {"point_group_within_0.04_Å": "m", "in_words": "One Pd has 11 Ru at 2.64 to 2.77 Å, and lies on a site of Ru, which in the perfect crystal has 12 neighbours at a mean 2.66 Å. A site of Ru, which in the perfect crystal has 12 neighbours at a mean 2.66 Å, is empty, with 11 Ru at 2.60 to 2.69 Å and 1 Pd at 2.65 Å from its middle.", "nearest_atoms_Å": ["Pd 0.66 -1.15 0.00", "Ru -0.67 2.67 2.11", "Ru -0.67 2.67 -2.11", "Ru -1.98 0.39 2.11", "Ru -1.98 0.39 -2.11", "Ru 0.66 0.40 2.15", "Ru 0.66 0.40 -2.15", "Ru -0.67 -1.96 2.14", "Ru -0.67 -1.96 -2.14", "Ru 2.03 -1.97 2.14", "Ru 2.03 -1.97 -2.14", "Ru 0.68 3.47 0.00", "Ru -3.35 1.15 0.00", "Ru 2.03 1.17 0.00", "Ru -2.02 -1.18 0.00", "Ru -2.01 3.48 0.00", "Ru 3.39 -1.19 0.00", "Ru -0.67 -3.52 0.00", "Ru 2.05 -3.55 0.00"]}, "Bader_charges_and_volumes_in_PBEsol": "Pd -0.28 e and 14.7 Å³", "elastic_dipole_eV": {"PBEsol": [-7.0, -6.7, -5.7, 0.0, 0.0, -0.3], "r²SCAN": [-6.5, -6.2, -5.4, 0.0, 0.0, -0.3], "RPBE": [-5.2, -5.0, -3.7, 0.0, 0.0, -0.2]}, "relaxation_volume_Å3": {"PBEsol": -3.0, "r²SCAN": -2.9, "RPBE": -2.6}}, "saddle": {"structure_in_PBEsol": {"point_group_within_0.04_Å": "1", "in_words": "One Pd has 11 Ru at 2.63 to 2.79 Å and 1 Ru at 2.94 Å, and lies on a site of Ru, which in the perfect crystal has 12 neighbours at a mean 2.66 Å. One Ru lies between the sites, with 4 Ru at 2.43 to 2.45 Å. A site of Ru, which in the perfect crystal has 12 neighbours at a mean 2.66 Å, is empty, with 10 Ru at 2.59 to 2.80 Å and 1 Pd at 2.63 Å from its middle. A site of Ru, which in the perfect crystal has 12 neighbours at a mean 2.66 Å, is empty, with 11 Ru at 2.60 to 2.80 Å from its middle.", "nearest_atoms_Å": ["Pd 1.48 -1.43 0.79", "Ru -0.49 0.49 -0.25", "Ru 0.22 2.51 -1.41", "Ru -2.62 0.87 0.87", "Ru 1.62 0.08 -1.42", "Ru -1.23 -1.56 0.85", "Ru -1.15 0.09 2.88", "Ru 0.16 0.85 -3.42", "Ru 0.17 2.38 2.91", "Ru -1.17 -1.44 -3.44", "Ru -2.48 0.84 -3.44", "Ru 0.17 -2.22 -1.35", "Ru 1.50 0.10 2.94", "Ru -2.48 2.37 -1.32", "Ru 0.17 -2.25 2.95", "Ru -1.17 3.16 0.78", "Ru 2.86 -2.27 2.94", "Ru 2.87 -2.25 -1.35", "Ru 2.87 0.87 0.79", "Ru 1.52 3.19 0.79"]}, "Bader_charges_and_volumes_in_PBEsol": "Pd -0.29 e and 14.3 Å³; Ru +0.09 e and 16.3 Å³", "elastic_dipole_eV": {"PBEsol": [0.8, -3.4, -0.8, -3.2, -5.1, 3.7], "r²SCAN": [1.3, -2.7, -0.1, -3.0, -4.7, 3.5], "RPBE": [1.8, -2.0, 1.1, -2.9, -4.5, 3.3]}, "relaxation_volume_Å3": {"PBEsol": -0.5, "r²SCAN": -0.2, "RPBE": 0.1}}, "hop": {"largest_moves_between_its_ends": "Ru by (1.3, 0.8, 2.1) Å", "barrier_eV": {"PBEsol": 2.5, "r²SCAN": 2.43, "RPBE": 2.24}, "migration_dipole_eV": {"PBEsol": [7.7, 3.4, 4.9, -3.2, -5.1, 3.7], "r²SCAN": [7.6, 3.7, 5.3, -3.0, -4.7, 3.5], "RPBE": [7.0, 3.1, 4.8, -2.9, -4.5, 3.3]}, "migration_volume_Å3": {"PBEsol": 2.5, "r²SCAN": 2.6, "RPBE": 2.7}, "slopes_of_the_barrier": {"meV_per_%_of_biaxial_strain": {"(0 0 1)": {"PBEsol": -85, "r²SCAN": -84, "RPBE": -76}}, "meV_per_%_of_strain_under_uniaxial_stress": {"[1 0 0], [1 1 0]": {"PBEsol": -58, "r²SCAN": -56, "RPBE": -52}, "[0 1 0]": {"PBEsol": 22, "r²SCAN": 19, "RPBE": 20}}}, "classical_rates_with_an_assumed_prefactor_of_1e13_per_s": {"at_400_°C": {"log10_of_hops_per_s": {"PBEsol": -5.7, "r²SCAN": -5.2, "RPBE": -3.8}, "factor_at_1_GPa_of_pressure": {"PBEsol": 0.77, "r²SCAN": 0.75, "RPBE": 0.75}, "range_of_the_methods_in_decades": 1.9}}}, "agreement_of_the_methods": "Each of the defect's volumes and slopes has 3 methods. Of the 5 that aren't close to zero, they agree on every sign, and their range is a median 11% of the largest size.", "series_in_PBEsol": {"hydrostatic_pressure": {"volume_change_%": [-1.5, 0.0, 1.5], "pressure_GPa": [5.41, 0.0, -5.01], "lowest_form": {"mean_distance_from_Pd_to_its_11_nearest_Ru_Å": [2.668, 2.683, 2.699], "mean_distance_from_an_empty_site_of_Ru_to_its_neighbours_Å": [2.628, 2.646, 2.664]}, "saddle": {"mean_distance_from_Pd_to_its_12_nearest_Ru_Å": [2.699, 2.715, 2.73], "mean_distance_from_an_empty_site_of_Ru_to_its_neighbours_less_any_that_has_left_its_site_Å": [2.673, 2.689, 2.706]}, "barrier_eV": [2.583, 2.502, 2.423]}, "biaxial_strain_on_(0 0 1)": {"strain_%": [-2.0, -1.0, 0.0, 1.0, 2.0], "stress_GPa": [-16.55, -7.79, 0.0, 6.87, 12.88], "volume_change_per_unit_strain": 1.47, "lowest_form": {"mean_distance_from_Pd_to_its_11_nearest_Ru_Å": [2.658, 2.671, 2.683, 2.697, 2.71], "mean_distance_from_an_empty_site_of_Ru_to_its_neighbours_Å": [2.617, 2.631, 2.646, 2.661, 2.676]}, "saddle": {"mean_distance_from_Pd_to_its_12_nearest_Ru_Å": [2.688, 2.701, 2.715, 2.729, 2.743], "mean_distance_from_an_empty_site_of_Ru_to_its_neighbours_less_any_that_has_left_its_site_Å": [2.659, 2.674, 2.689, 2.705, 2.721]}, "barrier_eV": [2.615, 2.575, 2.502, 2.409, 2.303]}, "uniaxial_stress_along_[1 0 0]_unless_another_is_named": {"strain_%": [-1.0, 0.0, 1.0], "stress_GPa": [-5.65, 0.0, 5.15], "volume_change_per_unit_strain": 0.54, "lowest_form": {"direction": ["[1 1 0]", null, "[0 1 0]"], "mean_distance_from_Pd_to_its_11_nearest_Ru_Å": [2.677, 2.683, 2.686], "mean_distance_from_an_empty_site_of_Ru_to_its_neighbours_Å": [2.641, 2.646, 2.651]}, "saddle": {"direction": ["[0 1 0]", null, "[1 0 0]"], "mean_distance_from_Pd_to_its_12_nearest_Ru_Å": [2.711, 2.715, 2.721], "mean_distance_from_an_empty_site_of_Ru_to_its_neighbours_less_any_that_has_left_its_site_Å": [2.683, 2.689, 2.695]}, "barrier_eV": [2.477, 2.502, 2.445]}}, "run_times": ["PBEsol relaxation and search for lower states of the perfect supercell, in the DFT code (96 atoms): 56 s on 32 vCPUs (AMD EPYC).", "PBEsol relaxation and search for lower states, in the DFT code (95 atoms): 459 s on 32 vCPUs (AMD EPYC).", "PBEsol relaxations and searches for lower states under strain of the perfect supercell, in the DFT code, 5 runs (96 atoms): 111 to 219 s each on 32 vCPUs (AMD EPYC).", "PBEsol relaxations and searches for lower states under strain, in the DFT code, 3 runs (95 atoms): 1,019 to 1,700 s each on 32 vCPUs (Intel Xeon).", "PBEsol saddle search, in the DFT code (95 atoms): 402 s on 32 vCPUs (Intel Xeon).", "PBEsol saddle search and search for lower states, in the DFT code (95 atoms): 633 s on 32 vCPUs (AMD EPYC).", "PBEsol saddle searches and searches for lower states under strain, in the DFT code, 3 runs (95 atoms): 929 to 3,883 s each on 32 vCPUs (AMD EPYC, Intel Xeon).", "r²SCAN relaxation and search for lower states of the perfect supercell, in the DFT code (96 atoms): 87 s on 32 vCPUs (AMD EPYC).", "r²SCAN relaxation and search for lower states, in the DFT code (95 atoms): 810 s on 32 vCPUs (Intel Xeon).", "r²SCAN saddle search and search for lower states, in the DFT code (95 atoms): 2,163 s on 32 vCPUs (Intel Xeon).", "RPBE relaxation and search for lower states of the perfect supercell, in the DFT code (96 atoms): 60 s on 32 vCPUs (AMD EPYC).", "RPBE relaxation and search for lower states, in the DFT code (95 atoms): 446 s on 32 vCPUs (Intel Xeon).", "RPBE saddle search and search for lower states, in the DFT code (95 atoms): 829 s on 32 vCPUs (Intel Xeon)."]}